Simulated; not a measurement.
{"material": "amorphous Y₀.₇La₀.₃O₀.₉₁N₀.₃₉ on GaN", "family": "amorphous insulators on GaN and silicon carbide", "design": {"channel": "GaN", "host": "Y", "guest": "La", "share": 0.3, "nitrogen": 0.3}, "what": "one periodic stack of partly crystallised Y₀.₇La₀.₃O₀.₉₁N₀.₃₉ and GaN(0001), with two interfaces", "formula": "Ga120La13Y30H18N139O45", "method": "Quenched from the melt with the learned potential PET-MAD, and partly relaxed in r²SCAN with the channel's inner planes held. The barriers use this stack's line-up, HSE06 edges for the channel, and dielectric-dependent PBE0 edges for the vibrating glass. The channel is two mirrored halves, whose backs are capped with hydrogen and face each other across a gap.", "check_against_measurements": {"summary": "Barriers for holes were compared with 18 photoemission values from three groups, mostly of simple oxides on GaN. A change of insulator within one group's values was 0.63 eV off, against 1.03 eV for predicting no change, but among the metal oxides alone it was hardly better than predicting no change. Barriers for electrons failed the same check (1.6 eV off, no better than no change), and oxynitrides, the interface's own dipole and the other properties are unchecked.", "properties": {"barrier for holes": {"bar": "missed, with an error in a change of 0.63 eV, where 0.5 was allowed and predicting no change gives 1.03", "least_change_taken_as_resolved": "0.65 eV"}}, "failed": {"barrier for electrons": "an error in a change of 1.63 eV, against a bar of 0.50 and 1.60 for predicting no change"}}, "known_limit": "Against 12 measured cases on GaN and SiC, ten of this method's conduction edges were within about 0.8 eV, as often high as low. MgO's was about 3 eV too low, and that of an oxide of Al and Ti 1.5 eV too high. So a change in the barrier for electrons between insulators was no better than predicting none.", "caveats": ["By our own rule, a cell is partly crystallised if its cations' strongest Bragg peak is over half a perfect crystal's. Glassy ones have 0.15 to 0.4 of it, and some lie between.", "The hybrid's gaps of these glasses can miss those of real films by about 2 eV either way. Silica's is 9.9 eV against a measured 8.9 (Afanas'ev and Stesmans, 2000), and MgO's barriers on GaN are 2.3 eV for holes and 0.1 for electrons, against a measured 1.2 and 2.8 (Supardan and colleagues, 2019)."], "quench_ps": 13.8, "partly_crystallised": true, "strongest_bragg_peak_of_the_cations": 0.504, "barriers_ev": {"electrons": 1.096, "holes": -0.889}, "r2scan_gap_at_one_k_point_ev": 0.928, "largest_force_left_ev_angstrom": 0.157, "structure_from_learned_potential": {"lattice_angstrom": [[9.567, 5.524, 0.0], [-9.567, 5.524, 0.0], [0.0, 0.0, 48.953]], "sites_fractional": [["Ga", 0.9988, 0.4977, 0.5646], ["Ga", 0.1747, 0.8587, 0.575], ["Ga", 0.9898, 0.0023, 0.5754], ["Ga", 0.1835, 0.3369, 0.5735], ["Ga", 0.3314, 0.6767, 0.5735], ["Ga", 0.3227, 0.1444, 0.574], ["Ga", 0.505, 0.501, 0.5671], ["Ga", 0.6587, 0.8161, 0.5744], ["Ga", 0.5215, 0.0048, 0.5728], ["Ga", 0.6559, 0.3359, 0.5764], ["Ga", 0.8513, 0.6719, 0.5771], ["Ga", 0.8411, 0.1795, 0.5741], ["N", 0.1627, 0.6759, 0.561], ["N", 0.3496, 0.9981, 0.5583], ["N", 0.1634, 0.1618, 0.5607], ["N", 0.3403, 0.511, 0.5604], ["N", 0.5023, 0.8306, 0.5598], ["N", 0.4863, 0.3243, 0.5599], ["N", 0.6788, 0.6625, 0.5598], ["N", 0.8226, 0.9991, 0.5617], ["N", 0.6748, 0.1795, 0.5605], ["N", 0.8295, 0.4971, 0.5605], ["N", 0.0035, 0.8433, 0.5607], ["N", 0.0151, 0.3377, 0.559], ["Ga", 0.1684, 0.6707, 0.5197], ["Ga", 0.3355, 0.9997, 0.5195], ["Ga", 0.1659, 0.1649, 0.5206], ["Ga", 0.3328, 0.5012, 0.5196], ["Ga", 0.5009, 0.8338, 0.5201], ["Ga", 0.4982, 0.33, 0.5197], ["Ga", 0.6701, 0.6682, 0.5197], ["Ga", 0.832, 0.9997, 0.5211], ["Ga", 0.6676, 0.1686, 0.5206], ["Ga", 0.8296, 0.4998, 0.52], ["Ga", 0.0004, 0.8348, 0.5208], ["Ga", 0.0013, 0.3312, 0.519], ["N", 0.0, 0.5, 0.507], ["N", 0.1667, 0.8333, 0.507], ["N", 0.0, 0.0, 0.507], ["N", 0.1667, 0.3333, 0.507], ["N", 0.3333, 0.6667, 0.507], ["N", 0.3333, 0.1667, 0.507], ["N", 0.5, 0.5, 0.507], ["N", 0.6667, 0.8333, 0.507], ["N", 0.5, 0.0, 0.507], ["N", 0.6667, 0.3333, 0.507], ["N", 0.8333, 0.6667, 0.507], ["N", 0.8333, 0.1667, 0.507], ["Ga", 0.0, 0.5, 0.467], ["Ga", 0.1667, 0.8333, 0.467], ["Ga", 0.0, 0.0, 0.467], ["Ga", 0.1667, 0.3333, 0.467], ["Ga", 0.3333, 0.6667, 0.467], ["Ga", 0.3333, 0.1667, 0.467], ["Ga", 0.5, 0.5, 0.467], ["Ga", 0.6667, 0.8333, 0.467], ["Ga", 0.5, 0.0, 0.467], ["Ga", 0.6667, 0.3333, 0.467], ["Ga", 0.8333, 0.6667, 0.467], ["Ga", 0.8333, 0.1667, 0.467], ["N", 0.1667, 0.6667, 0.454], ["N", 0.3333, 1.0, 0.454], ["N", 0.1667, 0.1667, 0.454], ["N", 0.3333, 0.5, 0.454], ["N", 0.5, 0.8333, 0.454], ["N", 0.5, 0.3333, 0.454], ["N", 0.6667, 0.6667, 0.454], ["N", 0.8333, 1.0, 0.454], ["N", 0.6667, 0.1667, 0.454], ["N", 0.8333, 0.5, 0.454], ["N", 0.0, 0.8333, 0.454], ["N", 1.0, 0.3333, 0.454], ["Ga", 0.1667, 0.6667, 0.414], ["Ga", 0.3333, 1.0, 0.414], ["Ga", 0.1667, 0.1667, 0.414], ["Ga", 0.3333, 0.5, 0.414], ["Ga", 0.5, 0.8333, 0.414], ["Ga", 0.5, 0.3333, 0.414], ["Ga", 0.6667, 0.6667, 0.414], ["Ga", 0.8333, 1.0, 0.414], ["Ga", 0.6667, 0.1667, 0.414], ["Ga", 0.8333, 0.5, 0.414], ["Ga", 0.0, 0.8333, 0.414], ["Ga", 1.0, 0.3333, 0.414], ["N", 0.0, 0.5, 0.4009], ["N", 0.1667, 0.8333, 0.4009], ["N", 0.0, 0.0, 0.4009], ["N", 0.1667, 0.3333, 0.4009], ["N", 0.3333, 0.6667, 0.4009], ["N", 0.3333, 0.1667, 0.4009], ["N", 0.5, 0.5, 0.4009], ["N", 0.6667, 0.8333, 0.4009], ["N", 0.5, 0.0, 0.4009], ["N", 0.6667, 0.3333, 0.4009], ["N", 0.8333, 0.6667, 0.4009], ["N", 0.8333, 0.1667, 0.4009], ["Ga", 0.0, 0.5, 0.3609], ["Ga", 0.1667, 0.8333, 0.3609], ["Ga", 0.0, 0.0, 0.3609], ["Ga", 0.1667, 0.3333, 0.3609], ["Ga", 0.3333, 0.6667, 0.3609], ["Ga", 0.3333, 0.1667, 0.3609], ["Ga", 0.5, 0.5, 0.3609], ["Ga", 0.6667, 0.8333, 0.3609], ["Ga", 0.5, 0.0, 0.3609], ["Ga", 0.6667, 0.3333, 0.3609], ["Ga", 0.8333, 0.6667, 0.3609], ["Ga", 0.8333, 0.1667, 0.3609], ["N", 0.1667, 0.6667, 0.3479], ["N", 0.3333, 1.0, 0.3479], ["N", 0.1667, 0.1667, 0.3479], ["N", 0.3333, 0.5, 0.3479], ["N", 0.5, 0.8333, 0.3479], ["N", 0.5, 0.3333, 0.3479], ["N", 0.6667, 0.6667, 0.3479], ["N", 0.8333, 1.0, 0.3479], ["N", 0.6667, 0.1667, 0.3479], ["N", 0.8333, 0.5, 0.3479], ["N", 0.0, 0.8333, 0.3479], ["N", 1.0, 0.3333, 0.3479], ["H", 0.3333, 1.0, 0.327], ["H", 0.1667, 0.1667, 0.327], ["H", 0.3333, 0.5, 0.327], ["H", 0.5, 0.8333, 0.327], ["H", 0.6667, 0.6667, 0.327], ["H", 0.6667, 0.1667, 0.327], ["H", 0.8333, 0.5, 0.327], ["H", 0.0, 0.8333, 0.327], ["H", 1.0, 0.3333, 0.327], ["Ga", 0.9813, 0.4864, 0.9977], ["Ga", 0.173, 0.83, 0.0063], ["Ga", 0.0047, 0.9994, 0.9972], ["Ga", 0.1621, 0.3386, 0.9985], ["Ga", 0.3612, 0.6729, 0.9974], ["Ga", 0.3392, 0.1765, 0.9974], ["Ga", 0.5094, 0.4978, 0.9999], ["Ga", 0.6484, 0.8297, 0.999], ["Ga", 0.4974, 0.0074, 0.9957], ["Ga", 0.6868, 0.3472, 0.0002], ["Ga", 0.8341, 0.6709, 0.009], ["Ga", 0.8324, 0.1585, 0.001], ["N", 0.1691, 0.657, 0.0079], ["N", 0.3317, 0.0046, 0.0125], ["N", 0.1645, 0.17, 0.0116], ["N", 0.3384, 0.4979, 0.0119], ["N", 0.4968, 0.8473, 0.0149], ["N", 0.5112, 0.3333, 0.0133], ["N", 0.6675, 0.6713, 0.0139], ["N", 0.8311, 0.9878, 0.0118], ["N", 0.668, 0.1696, 0.0119], ["N", 0.8389, 0.5094, 0.0167], ["N", 0.0062, 0.8355, 0.0131], ["N", 0.9954, 0.3307, 0.0133], ["Ga", 0.1672, 0.6627, 0.0525], ["Ga", 0.3368, 0.0036, 0.0529], ["Ga", 0.1667, 0.1676, 0.0518], ["Ga", 0.3335, 0.4991, 0.0523], ["Ga", 0.4996, 0.8358, 0.0534], ["Ga", 0.5014, 0.3329, 0.0528], ["Ga", 0.664, 0.6672, 0.0542], ["Ga", 0.8329, 0.9977, 0.0523], ["Ga", 0.6659, 0.1661, 0.0523], ["Ga", 0.8333, 0.4984, 0.0554], ["Ga", 0.0017, 0.8364, 0.0546], ["Ga", 0.9997, 0.3323, 0.0529], ["N", 0.0, 0.5, 0.0661], ["N", 0.1667, 0.8333, 0.0661], ["N", 0.0, 0.0, 0.0661], ["N", 0.1667, 0.3333, 0.0661], ["N", 0.3333, 0.6667, 0.0661], ["N", 0.3333, 0.1667, 0.0661], ["N", 0.5, 0.5, 0.0661], ["N", 0.6667, 0.8333, 0.0661], ["N", 0.5, 0.0, 0.0661], ["N", 0.6667, 0.3333, 0.0661], ["N", 0.8333, 0.6667, 0.0661], ["N", 0.8333, 0.1667, 0.0661], ["Ga", 0.0, 0.5, 0.1061], ["Ga", 0.1667, 0.8333, 0.1061], ["Ga", 0.0, 0.0, 0.1061], ["Ga", 0.1667, 0.3333, 0.1061], ["Ga", 0.3333, 0.6667, 0.1061], ["Ga", 0.3333, 0.1667, 0.1061], ["Ga", 0.5, 0.5, 0.1061], ["Ga", 0.6667, 0.8333, 0.1061], ["Ga", 0.5, 0.0, 0.1061], ["Ga", 0.6667, 0.3333, 0.1061], ["Ga", 0.8333, 0.6667, 0.1061], ["Ga", 0.8333, 0.1667, 0.1061], ["N", 0.1667, 0.6667, 0.1192], ["N", 0.3333, 1.0, 0.1192], ["N", 0.1667, 0.1667, 0.1192], ["N", 0.3333, 0.5, 0.1192], ["N", 0.5, 0.8333, 0.1192], ["N", 0.5, 0.3333, 0.1192], ["N", 0.6667, 0.6667, 0.1192], ["N", 0.8333, 1.0, 0.1192], ["N", 0.6667, 0.1667, 0.1192], ["N", 0.8333, 0.5, 0.1192], ["N", 0.0, 0.8333, 0.1192], ["N", 1.0, 0.3333, 0.1192], ["Ga", 0.1667, 0.6667, 0.1592], ["Ga", 0.3333, 1.0, 0.1592], ["Ga", 0.1667, 0.1667, 0.1592], ["Ga", 0.3333, 0.5, 0.1592], ["Ga", 0.5, 0.8333, 0.1592], ["Ga", 0.5, 0.3333, 0.1592], ["Ga", 0.6667, 0.6667, 0.1592], ["Ga", 0.8333, 1.0, 0.1592], ["Ga", 0.6667, 0.1667, 0.1592], ["Ga", 0.8333, 0.5, 0.1592], ["Ga", 0.0, 0.8333, 0.1592], ["Ga", 1.0, 0.3333, 0.1592], ["N", 0.0, 0.5, 0.1722], ["N", 0.1667, 0.8333, 0.1722], ["N", 0.0, 0.0, 0.1722], ["N", 0.1667, 0.3333, 0.1722], ["N", 0.3333, 0.6667, 0.1722], ["N", 0.3333, 0.1667, 0.1722], ["N", 0.5, 0.5, 0.1722], ["N", 0.6667, 0.8333, 0.1722], ["N", 0.5, 0.0, 0.1722], ["N", 0.6667, 0.3333, 0.1722], ["N", 0.8333, 0.6667, 0.1722], ["N", 0.8333, 0.1667, 0.1722], ["Ga", 0.0, 0.5, 0.2122], ["Ga", 0.1667, 0.8333, 0.2122], ["Ga", 0.0, 0.0, 0.2122], ["Ga", 0.1667, 0.3333, 0.2122], ["Ga", 0.3333, 0.6667, 0.2122], ["Ga", 0.3333, 0.1667, 0.2122], ["Ga", 0.5, 0.5, 0.2122], ["Ga", 0.6667, 0.8333, 0.2122], ["Ga", 0.5, 0.0, 0.2122], ["Ga", 0.6667, 0.3333, 0.2122], ["Ga", 0.8333, 0.6667, 0.2122], ["Ga", 0.8333, 0.1667, 0.2122], ["N", 0.1667, 0.6667, 0.2253], ["N", 0.3333, 1.0, 0.2253], ["N", 0.1667, 0.1667, 0.2253], ["N", 0.3333, 0.5, 0.2253], ["N", 0.5, 0.8333, 0.2253], ["N", 0.5, 0.3333, 0.2253], ["N", 0.6667, 0.6667, 0.2253], ["N", 0.8333, 1.0, 0.2253], ["N", 0.6667, 0.1667, 0.2253], ["N", 0.8333, 0.5, 0.2253], ["N", 0.0, 0.8333, 0.2253], ["N", 1.0, 0.3333, 0.2253], ["H", 0.3333, 1.0, 0.2461], ["H", 0.1667, 0.1667, 0.2461], ["H", 0.3333, 0.5, 0.2461], ["H", 0.5, 0.8333, 0.2461], ["H", 0.6667, 0.6667, 0.2461], ["H", 0.6667, 0.1667, 0.2461], ["H", 0.8333, 0.5, 0.2461], ["H", 0.0, 0.8333, 0.2461], ["H", 1.0, 0.3333, 0.2461], ["Y", 0.597, 0.7034, 0.6964], ["Y", 0.9103, 0.2834, 0.87], ["La", 0.2578, 0.6484, 0.8778], ["O", 0.6912, 0.881, 0.9196], ["Y", 0.9306, 0.8183, 0.7759], ["O", 0.6089, 0.7311, 0.6094], ["O", 0.9146, 0.2516, 0.8243], ["O", 0.836, 0.5863, 0.7614], ["N", 0.1672, 0.786, 0.6548], ["Y", 0.6405, 0.6767, 0.9399], ["N", 0.3736, 0.7327, 0.7854], ["O", 0.0871, 0.5914, 0.7182], ["N", 0.6069, 0.3446, 0.6133], ["O", 0.2529, 0.421, 0.8661], ["Y", 0.1974, 0.191, 0.8721], ["Y", 0.7062, 0.209, 0.9454], ["O", 0.8283, 0.1227, 0.6608], ["Y", 0.6994, 0.2226, 0.6352], ["O", 0.8365, 0.435, 0.6566], ["O", 0.3528, 0.1989, 0.7221], ["N", 0.7723, 0.3525, 0.7211], ["La", 0.5746, 0.5004, 0.7608], ["O", 0.9781, 0.0365, 0.7775], ["La", 0.2595, 0.3133, 0.6964], ["Y", 0.9807, 0.2079, 0.7595], ["O", 0.9978, 0.8584, 0.7233], ["O", 0.0139, 0.967, 0.9594], ["O", 0.4853, 0.691, 0.853], ["O", 0.1631, 0.7311, 0.8425], ["La", 0.534, 0.1645, 0.7058], ["O", 0.4437, 0.886, 0.8902], ["Y", 0.4976, 0.5039, 0.8688], ["Y", 0.0497, 0.905, 0.638], ["O", 0.4936, 0.7649, 0.6617], ["O", 0.6701, 0.5698, 0.7116], ["Y", 0.6587, 0.7184, 0.8206], ["La", 0.9452, 0.3502, 0.6929], ["O", 0.8842, 0.256, 0.609], ["O", 0.7081, 0.9456, 0.8229], ["N", 0.0315, 0.2128, 0.7159], ["O", 0.881, 0.2552, 0.9166], ["Y", 0.0371, 0.4693, 0.9337], ["La", 0.0524, 0.5784, 0.6308], ["N", 0.4775, 0.4841, 0.8108], ["Y", 0.4545, 0.8367, 0.9351], ["O", 0.4343, 0.2745, 0.8618], ["La", 0.2876, 0.7422, 0.6909], ["Y", 0.3617, 0.556, 0.6356], ["Y", 0.8822, 0.6085, 0.7184], ["O", 0.6892, 0.7407, 0.7751], ["O", 0.0201, 0.5003, 0.8881], ["Y", 0.3344, 0.3788, 0.942], ["Y", 0.2441, 0.6042, 0.7509], ["O", 0.4554, 0.4416, 0.6572], ["Y", 0.2823, 0.8463, 0.8067], ["La", 0.6557, 0.9147, 0.873], ["N", 0.911, 0.6843, 0.6139], ["Y", 0.3709, 0.9194, 0.632], ["N", 0.1571, 0.456, 0.6597], ["La", 0.9617, 0.744, 0.8576], ["La", 0.7108, 0.5506, 0.6413], ["O", 0.4037, 0.6129, 0.7227], ["Y", 0.7751, 0.353, 0.7654], ["Y", 0.9277, 0.9938, 0.698], ["O", 0.4842, 0.5434, 0.912], ["O", 0.4384, 0.0509, 0.8253], ["Y", 0.6846, 0.1285, 0.818], ["N", 0.5132, 0.7284, 0.9685], ["N", 0.5743, 0.3054, 0.7801], ["O", 0.2403, 0.6611, 0.9266], ["O", 0.7546, 0.1364, 0.7714], ["N", 0.8516, 0.4144, 0.966], ["N", 0.4842, 0.1205, 0.6579], ["Y", 0.4183, 0.2547, 0.815], ["O", 0.9558, 0.0979, 0.8716], ["O", 0.8103, 0.1141, 0.9643], ["Y", 0.4444, 0.0727, 0.87], ["O", 0.5799, 0.0053, 0.6104], ["O", 0.1944, 0.2016, 0.825], ["N", 0.1402, 0.1224, 0.6635], ["O", 0.2283, 0.0096, 0.8885], ["Y", 0.2226, 0.9783, 0.7366], ["Y", 0.0396, 0.2213, 0.636], ["N", 0.2509, 0.0135, 0.6076], ["N", 0.4882, 0.0222, 0.957], ["O", 0.2378, 0.3457, 0.6101], ["O", 0.147, 0.4119, 0.7732], ["O", 0.5528, 0.4921, 0.964], ["N", 0.9121, 0.8316, 0.8219], ["O", 0.1615, 0.8842, 0.7766], ["O", 0.7163, 0.8952, 0.7186], ["O", 0.177, 0.1981, 0.9171], ["O", 0.7212, 0.6444, 0.861], ["La", 0.2697, 0.4753, 0.8164], ["O", 0.9481, 0.0064, 0.6129], ["Y", 0.7031, 0.9067, 0.6379], ["Y", 0.3787, 0.2267, 0.6368], ["Y", 0.2197, 0.034, 0.9353], ["N", 0.3395, 0.2035, 0.9605], ["N", 0.3849, 0.9272, 0.7232], ["O", 0.1512, 0.3809, 0.9611], ["Y", 0.9582, 0.0619, 0.822], ["La", 0.6005, 0.8874, 0.7589], ["La", 0.9291, 0.0805, 0.9288], ["N", 0.6769, 0.1419, 0.8643], ["O", 0.8019, 0.8174, 0.6649], ["O", 0.3003, 0.6891, 0.6105]]}, "structure_after_r2scan": {"lattice_angstrom": [[9.567, 5.524, 0.0], [-9.567, 5.524, 0.0], [0.0, 0.0, 48.953]], "sites_fractional": [["Ga", 0.9978, 0.4964, 0.5653], ["Ga", 0.1754, 0.8586, 0.5752], ["Ga", 0.99, 0.0017, 0.5755], ["Ga", 0.1821, 0.3355, 0.5737], ["Ga", 0.3314, 0.6744, 0.5741], ["Ga", 0.3237, 0.1449, 0.5746], ["Ga", 0.5053, 0.5002, 0.5683], ["Ga", 0.6591, 0.8162, 0.5748], ["Ga", 0.5209, 0.0036, 0.5732], ["Ga", 0.6554, 0.3351, 0.5767], ["Ga", 0.851, 0.6711, 0.5774], ["Ga", 0.8403, 0.1789, 0.5745], ["N", 0.1626, 0.6745, 0.5612], ["N", 0.35, 0.9985, 0.5585], ["N", 0.164, 0.1613, 0.5608], ["N", 0.34, 0.5094, 0.5605], ["N", 0.5019, 0.8297, 0.56], ["N", 0.4867, 0.3241, 0.5599], ["N", 0.6781, 0.6624, 0.5599], ["N", 0.8227, 0.9988, 0.5617], ["N", 0.6742, 0.1781, 0.5606], ["N", 0.8293, 0.4965, 0.5605], ["N", 0.004, 0.8429, 0.5608], ["N", 0.0145, 0.3368, 0.559], ["Ga", 0.1682, 0.6707, 0.5202], ["Ga", 0.3358, 0.9999, 0.5198], ["Ga", 0.166, 0.1649, 0.5209], ["Ga", 0.3332, 0.5013, 0.5201], ["Ga", 0.5008, 0.8336, 0.5205], ["Ga", 0.4979, 0.3302, 0.5201], ["Ga", 0.6699, 0.6679, 0.5201], ["Ga", 0.8318, 0.9997, 0.5214], ["Ga", 0.6674, 0.1685, 0.5209], ["Ga", 0.8296, 0.4998, 0.5203], ["Ga", 0.0004, 0.8349, 0.5211], ["Ga", 0.0014, 0.3313, 0.5193], ["N", 0.0, 0.5, 0.507], ["N", 0.1667, 0.8333, 0.507], ["N", 0.0, 0.0, 0.507], ["N", 0.1667, 0.3333, 0.507], ["N", 0.3333, 0.6667, 0.507], ["N", 0.3333, 0.1667, 0.507], ["N", 0.5, 0.5, 0.507], ["N", 0.6667, 0.8333, 0.507], ["N", 0.5, 0.0, 0.507], ["N", 0.6667, 0.3333, 0.507], ["N", 0.8333, 0.6667, 0.507], ["N", 0.8333, 0.1667, 0.507], ["Ga", 0.0, 0.5, 0.467], ["Ga", 0.1667, 0.8333, 0.467], ["Ga", 0.0, 0.0, 0.467], ["Ga", 0.1667, 0.3333, 0.467], ["Ga", 0.3333, 0.6667, 0.467], ["Ga", 0.3333, 0.1667, 0.467], ["Ga", 0.5, 0.5, 0.467], ["Ga", 0.6667, 0.8333, 0.467], ["Ga", 0.5, 0.0, 0.467], ["Ga", 0.6667, 0.3333, 0.467], ["Ga", 0.8333, 0.6667, 0.467], ["Ga", 0.8333, 0.1667, 0.467], ["N", 0.1667, 0.6667, 0.454], ["N", 0.3333, 1.0, 0.454], ["N", 0.1667, 0.1667, 0.454], ["N", 0.3333, 0.5, 0.454], ["N", 0.5, 0.8333, 0.454], ["N", 0.5, 0.3333, 0.454], ["N", 0.6667, 0.6667, 0.454], ["N", 0.8333, 1.0, 0.454], ["N", 0.6667, 0.1667, 0.454], ["N", 0.8333, 0.5, 0.454], ["N", 0.0, 0.8333, 0.454], ["N", 1.0, 0.3333, 0.454], ["Ga", 0.1667, 0.6667, 0.414], ["Ga", 0.3333, 1.0, 0.414], ["Ga", 0.1667, 0.1667, 0.414], ["Ga", 0.3333, 0.5, 0.414], ["Ga", 0.5, 0.8333, 0.414], ["Ga", 0.5, 0.3333, 0.414], ["Ga", 0.6667, 0.6667, 0.414], ["Ga", 0.8333, 1.0, 0.414], ["Ga", 0.6667, 0.1667, 0.414], ["Ga", 0.8333, 0.5, 0.414], ["Ga", 0.0, 0.8333, 0.414], ["Ga", 1.0, 0.3333, 0.414], ["N", 0.0, 0.5, 0.4009], ["N", 0.1667, 0.8333, 0.4009], ["N", 0.0, 0.0, 0.4009], ["N", 0.1667, 0.3333, 0.4009], ["N", 0.3333, 0.6667, 0.4009], ["N", 0.3333, 0.1667, 0.4009], ["N", 0.5, 0.5, 0.4009], ["N", 0.6667, 0.8333, 0.4009], ["N", 0.5, 0.0, 0.4009], ["N", 0.6667, 0.3333, 0.4009], ["N", 0.8333, 0.6667, 0.4009], ["N", 0.8333, 0.1667, 0.4009], ["Ga", 0.0, 0.5, 0.3609], ["Ga", 0.1667, 0.8333, 0.3609], ["Ga", 0.0, 0.0, 0.3609], ["Ga", 0.1667, 0.3333, 0.3609], ["Ga", 0.3333, 0.6667, 0.3609], ["Ga", 0.3333, 0.1667, 0.3609], ["Ga", 0.5, 0.5, 0.3609], ["Ga", 0.6667, 0.8333, 0.3609], ["Ga", 0.5, 0.0, 0.3609], ["Ga", 0.6667, 0.3333, 0.3609], ["Ga", 0.8333, 0.6667, 0.3609], ["Ga", 0.8333, 0.1667, 0.3609], ["N", 0.1667, 0.6667, 0.3479], ["N", 0.3333, 1.0, 0.3479], ["N", 0.1667, 0.1667, 0.3479], ["N", 0.3333, 0.5, 0.3479], ["N", 0.5, 0.8333, 0.3479], ["N", 0.5, 0.3333, 0.3479], ["N", 0.6667, 0.6667, 0.3479], ["N", 0.8333, 1.0, 0.3479], ["N", 0.6667, 0.1667, 0.3479], ["N", 0.8333, 0.5, 0.3479], ["N", 0.0, 0.8333, 0.3479], ["N", 1.0, 0.3333, 0.3479], ["H", 0.3333, 1.0, 0.327], ["H", 0.1667, 0.1667, 0.327], ["H", 0.3333, 0.5, 0.327], ["H", 0.5, 0.8333, 0.327], ["H", 0.6667, 0.6667, 0.327], ["H", 0.6667, 0.1667, 0.327], ["H", 0.8333, 0.5, 0.327], ["H", 0.0, 0.8333, 0.327], ["H", 1.0, 0.3333, 0.327], ["Ga", 0.9767, 0.4833, 0.998], ["Ga", 0.171, 0.8294, 0.0057], ["Ga", 0.9982, 0.9972, 0.9966], ["Ga", 0.1577, 0.3368, 0.9986], ["Ga", 0.3571, 0.6704, 0.9972], ["Ga", 0.3343, 0.1711, 0.9957], ["Ga", 0.5032, 0.4943, 0.9991], ["Ga", 0.6433, 0.8268, 0.9981], ["Ga", 0.4937, 0.0031, 0.9965], ["Ga", 0.6859, 0.3465, 0.9995], ["Ga", 0.8319, 0.6696, 0.0083], ["Ga", 0.8279, 0.1562, 0.0006], ["N", 0.1659, 0.6557, 0.0083], ["N", 0.3292, 0.003, 0.0128], ["N", 0.1607, 0.1674, 0.0111], ["N", 0.3345, 0.4957, 0.0122], ["N", 0.4942, 0.8433, 0.0152], ["N", 0.5073, 0.3305, 0.0122], ["N", 0.6638, 0.6682, 0.013], ["N", 0.8268, 0.9858, 0.0118], ["N", 0.6655, 0.1682, 0.0123], ["N", 0.8365, 0.509, 0.0169], ["N", 0.0039, 0.8349, 0.0128], ["N", 0.9914, 0.3283, 0.0135], ["Ga", 0.1671, 0.6625, 0.0521], ["Ga", 0.3363, 0.0036, 0.0527], ["Ga", 0.1662, 0.1672, 0.0513], ["Ga", 0.3331, 0.4989, 0.0522], ["Ga", 0.4995, 0.8355, 0.0534], ["Ga", 0.5009, 0.3321, 0.052], ["Ga", 0.6634, 0.667, 0.0535], ["Ga", 0.8322, 0.9974, 0.052], ["Ga", 0.6656, 0.1661, 0.0521], ["Ga", 0.833, 0.4986, 0.0553], ["Ga", 0.0015, 0.8363, 0.0541], ["Ga", 0.9991, 0.3319, 0.0529], ["N", 0.0, 0.5, 0.0661], ["N", 0.1667, 0.8333, 0.0661], ["N", 0.0, 0.0, 0.0661], ["N", 0.1667, 0.3333, 0.0661], ["N", 0.3333, 0.6667, 0.0661], ["N", 0.3333, 0.1667, 0.0661], ["N", 0.5, 0.5, 0.0661], ["N", 0.6667, 0.8333, 0.0661], ["N", 0.5, 0.0, 0.0661], ["N", 0.6667, 0.3333, 0.0661], ["N", 0.8333, 0.6667, 0.0661], ["N", 0.8333, 0.1667, 0.0661], ["Ga", 0.0, 0.5, 0.1061], ["Ga", 0.1667, 0.8333, 0.1061], ["Ga", 0.0, 0.0, 0.1061], ["Ga", 0.1667, 0.3333, 0.1061], ["Ga", 0.3333, 0.6667, 0.1061], ["Ga", 0.3333, 0.1667, 0.1061], ["Ga", 0.5, 0.5, 0.1061], ["Ga", 0.6667, 0.8333, 0.1061], ["Ga", 0.5, 0.0, 0.1061], ["Ga", 0.6667, 0.3333, 0.1061], ["Ga", 0.8333, 0.6667, 0.1061], ["Ga", 0.8333, 0.1667, 0.1061], ["N", 0.1667, 0.6667, 0.1192], ["N", 0.3333, 1.0, 0.1192], ["N", 0.1667, 0.1667, 0.1192], ["N", 0.3333, 0.5, 0.1192], ["N", 0.5, 0.8333, 0.1192], ["N", 0.5, 0.3333, 0.1192], ["N", 0.6667, 0.6667, 0.1192], ["N", 0.8333, 1.0, 0.1192], ["N", 0.6667, 0.1667, 0.1192], ["N", 0.8333, 0.5, 0.1192], ["N", 0.0, 0.8333, 0.1192], ["N", 1.0, 0.3333, 0.1192], ["Ga", 0.1667, 0.6667, 0.1592], ["Ga", 0.3333, 1.0, 0.1592], ["Ga", 0.1667, 0.1667, 0.1592], ["Ga", 0.3333, 0.5, 0.1592], ["Ga", 0.5, 0.8333, 0.1592], ["Ga", 0.5, 0.3333, 0.1592], ["Ga", 0.6667, 0.6667, 0.1592], ["Ga", 0.8333, 1.0, 0.1592], ["Ga", 0.6667, 0.1667, 0.1592], ["Ga", 0.8333, 0.5, 0.1592], ["Ga", 0.0, 0.8333, 0.1592], ["Ga", 1.0, 0.3333, 0.1592], ["N", 0.0, 0.5, 0.1722], ["N", 0.1667, 0.8333, 0.1722], ["N", 0.0, 0.0, 0.1722], ["N", 0.1667, 0.3333, 0.1722], ["N", 0.3333, 0.6667, 0.1722], ["N", 0.3333, 0.1667, 0.1722], ["N", 0.5, 0.5, 0.1722], ["N", 0.6667, 0.8333, 0.1722], ["N", 0.5, 0.0, 0.1722], ["N", 0.6667, 0.3333, 0.1722], ["N", 0.8333, 0.6667, 0.1722], ["N", 0.8333, 0.1667, 0.1722], ["Ga", 0.0, 0.5, 0.2122], ["Ga", 0.1667, 0.8333, 0.2122], ["Ga", 0.0, 0.0, 0.2122], ["Ga", 0.1667, 0.3333, 0.2122], ["Ga", 0.3333, 0.6667, 0.2122], ["Ga", 0.3333, 0.1667, 0.2122], ["Ga", 0.5, 0.5, 0.2122], ["Ga", 0.6667, 0.8333, 0.2122], ["Ga", 0.5, 0.0, 0.2122], ["Ga", 0.6667, 0.3333, 0.2122], ["Ga", 0.8333, 0.6667, 0.2122], ["Ga", 0.8333, 0.1667, 0.2122], ["N", 0.1667, 0.6667, 0.2253], ["N", 0.3333, 1.0, 0.2253], ["N", 0.1667, 0.1667, 0.2253], ["N", 0.3333, 0.5, 0.2253], ["N", 0.5, 0.8333, 0.2253], ["N", 0.5, 0.3333, 0.2253], ["N", 0.6667, 0.6667, 0.2253], ["N", 0.8333, 1.0, 0.2253], ["N", 0.6667, 0.1667, 0.2253], ["N", 0.8333, 0.5, 0.2253], ["N", 0.0, 0.8333, 0.2253], ["N", 1.0, 0.3333, 0.2253], ["H", 0.3333, 1.0, 0.2461], ["H", 0.1667, 0.1667, 0.2461], ["H", 0.3333, 0.5, 0.2461], ["H", 0.5, 0.8333, 0.2461], ["H", 0.6667, 0.6667, 0.2461], ["H", 0.6667, 0.1667, 0.2461], ["H", 0.8333, 0.5, 0.2461], ["H", 0.0, 0.8333, 0.2461], ["H", 1.0, 0.3333, 0.2461], ["Y", 0.5911, 0.6981, 0.6991], ["Y", 0.8679, 0.2752, 0.8694], ["La", 0.2225, 0.6417, 0.8773], ["O", 0.6618, 0.8702, 0.9183], ["Y", 0.9087, 0.8219, 0.7753], ["O", 0.6086, 0.7313, 0.6095], ["O", 0.8712, 0.2505, 0.8238], ["O", 0.834, 0.5861, 0.7643], ["N", 0.1656, 0.7846, 0.6544], ["Y", 0.6144, 0.6662, 0.9375], ["N", 0.3266, 0.7067, 0.7853], ["O", 0.0836, 0.6008, 0.7169], ["N", 0.6026, 0.3412, 0.6133], ["O", 0.2192, 0.4143, 0.8653], ["Y", 0.1597, 0.1861, 0.8706], ["Y", 0.6857, 0.1992, 0.9457], ["O", 0.8214, 0.1167, 0.66], ["Y", 0.6963, 0.22, 0.6359], ["O", 0.8305, 0.4328, 0.6576], ["O", 0.3508, 0.1937, 0.7253], ["N", 0.7841, 0.3516, 0.7267], ["La", 0.5747, 0.4858, 0.7648], ["O", 0.9485, 0.036, 0.7767], ["La", 0.2528, 0.2991, 0.6966], ["Y", 0.9235, 0.181, 0.7544], ["O", 0.9856, 0.8539, 0.7238], ["O", 0.9888, 0.9549, 0.959], ["O", 0.4453, 0.6832, 0.8525], ["O", 0.1239, 0.7189, 0.8425], ["La", 0.5391, 0.1673, 0.7096], ["O", 0.406, 0.8787, 0.891], ["Y", 0.4647, 0.5004, 0.8674], ["Y", 0.0505, 0.9034, 0.6381], ["O", 0.4878, 0.7575, 0.663], ["O", 0.657, 0.559, 0.7149], ["Y", 0.6274, 0.7169, 0.8197], ["La", 0.9438, 0.3531, 0.6929], ["O", 0.8831, 0.2583, 0.6089], ["O", 0.6711, 0.9388, 0.8226], ["N", 0.026, 0.207, 0.7141], ["O", 0.8514, 0.2417, 0.9164], ["Y", 0.0171, 0.4569, 0.9336], ["La", 0.0505, 0.5765, 0.6316], ["N", 0.4421, 0.4715, 0.8112], ["Y", 0.4304, 0.8266, 0.9349], ["O", 0.3951, 0.2638, 0.8622], ["La", 0.2909, 0.7519, 0.6923], ["Y", 0.3536, 0.5477, 0.637], ["Y", 0.8702, 0.5961, 0.721], ["O", 0.6645, 0.7243, 0.7753], ["O", 0.9904, 0.4876, 0.8899], ["Y", 0.313, 0.3643, 0.941], ["Y", 0.2068, 0.5782, 0.7507], ["O", 0.4483, 0.4337, 0.6579], ["Y", 0.2445, 0.8296, 0.8067], ["La", 0.6175, 0.9072, 0.8714], ["N", 0.9071, 0.6813, 0.6141], ["Y", 0.3694, 0.918, 0.6328], ["N", 0.1483, 0.4462, 0.6596], ["La", 0.9376, 0.7606, 0.8573], ["La", 0.7078, 0.5501, 0.6417], ["O", 0.3969, 0.6336, 0.7244], ["Y", 0.8018, 0.3684, 0.7726], ["Y", 0.9185, 0.984, 0.6979], ["O", 0.4529, 0.5321, 0.9113], ["O", 0.3964, 0.0345, 0.8258], ["Y", 0.639, 0.1276, 0.8164], ["N", 0.5026, 0.7264, 0.9682], ["N", 0.5959, 0.3088, 0.7911], ["O", 0.2134, 0.6522, 0.9279], ["O", 0.7081, 0.1118, 0.7712], ["N", 0.8386, 0.4058, 0.9672], ["N", 0.4846, 0.1175, 0.6594], ["Y", 0.3923, 0.248, 0.8163], ["O", 0.9184, 0.0932, 0.8708], ["O", 0.8001, 0.1104, 0.9644], ["Y", 0.4059, 0.0618, 0.8701], ["O", 0.5773, 0.0038, 0.6106], ["O", 0.1587, 0.1994, 0.8245], ["N", 0.1407, 0.1166, 0.6632], ["O", 0.1717, 0.9881, 0.8861], ["Y", 0.2118, 0.9714, 0.7369], ["Y", 0.0341, 0.2158, 0.6365], ["N", 0.2519, 0.0116, 0.6077], ["N", 0.4808, 0.012, 0.9584], ["O", 0.232, 0.3438, 0.6102], ["O", 0.0542, 0.3922, 0.7725], ["O", 0.5308, 0.4843, 0.9627], ["N", 0.8825, 0.836, 0.8212], ["O", 0.1405, 0.8872, 0.7769], ["O", 0.7115, 0.8954, 0.7197], ["O", 0.1461, 0.1885, 0.9165], ["O", 0.6884, 0.6541, 0.862], ["La", 0.2289, 0.4569, 0.8155], ["O", 0.9512, 0.0067, 0.6126], ["Y", 0.6911, 0.8986, 0.6397], ["Y", 0.3772, 0.2211, 0.6383], ["Y", 0.1807, 0.0206, 0.933], ["N", 0.3192, 0.1843, 0.9586], ["N", 0.3878, 0.9319, 0.7259], ["O", 0.1432, 0.3784, 0.9618], ["Y", 0.9178, 0.0633, 0.8202], ["La", 0.5514, 0.8677, 0.7573], ["La", 0.8961, 0.065, 0.9266], ["N", 0.6359, 0.1343, 0.8646], ["O", 0.7886, 0.8072, 0.6662], ["O", 0.2988, 0.6849, 0.6109]]}, "definitions": "The barrier for holes is the channel's valence edge less the insulator's, and that for electrons is the insulator's conduction edge less the channel's. By our own rule, the glass's valence edge passes over one filled level for every 20 anions, which in oxides usually puts it 0.2 to 0.7 eV under the highest, and with nitrogen can put it further. Its conduction edge passes over up to as many empty levels that are spread over fewer than ten atoms.", "run_times": ["r²SCAN and HSE06 on the channel's crystal (4 atoms): 11 s on 16 vCPUs (Intel Xeon).", "melt, quench and vibrations of the glass with PET-MAD, 6 runs (99 atoms): 1,028 to 2,848 s each on 4 vCPUs (AMD EPYC, Intel Xeon).", "r²SCAN relaxation of the glass in the DFT code, 6 runs (99 atoms): 327 to 787 s each on 16 vCPUs (AMD EPYC, Intel Xeon).", "levels of the glass in the DFT code, once with HSE06 and twice with dielectric-dependent PBE0, 6 runs (99 atoms): 274 to 554 s each on 16 vCPUs (AMD EPYC, Intel Xeon).", "melt and quench of the insulator on the channel with PET-MAD, 10 runs (275 atoms): 1,090 to 7,419 s each on 16 vCPUs (AMD EPYC).", "r²SCAN relaxation of the stack in the DFT code, 10 runs (365 atoms): 474 to 1,886 s each on 16 vCPUs (AMD EPYC, Intel Xeon)."]}